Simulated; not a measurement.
{"formula": "MgGeTeO6", "space_group": "P-31c", "property": "pair of antisites", "of": {"defect": "Ge and Te on each other's sites", "charge": 0}, "method": {"name": "r²SCAN supercell, relaxed in a fixed cell", "program": "dft", "known_error": "It wasn't checked against measurement; in our tests larger cells changed it by up to 0.52 eV, and may change it by more where the two atoms aren't neighbours or leave their sites."}, "notes": ["Two nearby atoms of unlike elements, from among Ge, Mg and Te, were exchanged in a supercell of 126 atoms that repeats every 10.4 Å, and all atoms were relaxed in the fixed cell.", "Only the neutral defect was calculated, though in a crystal with a gap a charged one may cost less.", "The values leave out spin–orbit coupling.", "The remaining notes are on the crystal's structure and ground state.", "The gap in r²SCAN is typically 20 to 30% too narrow, by our tests."], "structure": {"cell": {"a": 4.969, "c": 9.096}, "sites": [["Mg", "2b", 0, 0, 0], ["Ge", "2c", "1/3", "2/3", 0.25], ["Te", "2d", "2/3", "1/3", 0.25], ["O", "12i", 0.0045, 0.359, 0.1354]], "relaxed_in": "r²SCAN", "starting_structure": "a calculated one from the Alexandria database"}, "values": {"energy_to_exchange_two_nearby_atoms_eV": 1.37}, "ground_state": {"method": "r²SCAN", "program": "dft", "energy_above_hull_meV_per_atom": 0, "magnetic_order": "none"}, "notes_on_the_results": {"notes": ["The cheapest pair is Ge–Te (2.87 Å), whose exchange takes 1.37 eV.", "The mean distance to the atoms that were nearest to each site goes from 1.90 to 1.93 Å with Te on Ge's site (6 O) and from 1.93 to 1.91 Å with Ge on Te's site (6 O, which end at 1.84 to 2.03 Å).", "The crystal's gap in r²SCAN is 3.54 eV, and the swap leaves 6.0 electrons in it, about 0.4 eV above the valence band. Further filled levels lie up to about 0.1 eV above the valence band.", "A learned potential (PET-OMat) gave DFT its first guess, and found no other low minimum by pushing the atoms around this pair, leaving aside any in which it goes back. Further pairs were relaxed only with that potential, which puts Ge–Mg (3.66 Å) and Mg–Te (3.66 Å) higher, though it can misrank them."]}, "run_times": {"this_property": ["The learned potential PET-OMat, relaxations of a supercell with an antisite pair (126 atoms, 3 defect positions): 74 s on 16 vCPUs (Intel Xeon).", "r²SCAN relaxation in a fixed cell, 2 runs (126 atoms, 8 k-points, 5 steps): 57 s each on 16 vCPUs (AMD EPYC).", "r²SCAN single point, 3 runs (126 atoms): from 57 s (12 k-points) to 80 s (8 k-points, spin-polarised) on 16 vCPUs, summing to 3.6 min.", "r²SCAN single point, 2 runs (18 atoms): 14 s (56 k-points) and 42 s (84 k-points) on 4 vCPUs.", "Together these used 1.8 vCPU-hours.", "Its runs, timed or not, include those on the perfect crystal."]}}